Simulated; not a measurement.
{"formula": "PbMgS2", "space_group": "R-3m", "property": "effective masses", "method": {"name": "r²SCAN without spin–orbit coupling or phonons, as the bare bands' conductivity masses, averaged over each edge's carriers at 300 K", "program": "The DFT code and BoltzTraP2 26.3.1", "known_error": "Without spin–orbit coupling, masses in compounds of Tl, Pb, Bi, Po or At can be far off, and in our tests on two lead chalcogenides were about four times the measured ones or more."}, "notes": ["A carrier's mass is the harmonic mean over directions.", "The distance to the next band is the least at one k-point, among the states within 0.1 eV of the edge.", "Spin–orbit coupling on its heavy atoms can change the masses markedly.", "Coordinates of k are in the reciprocal axes of the conventional cell.", "The remaining notes are on the crystal's structure and ground state.", "Without spin–orbit coupling, the gap in r²SCAN of a compound of Pb, Bi or Po can be far wider than the real one, as it is in PbTe and Bi₂Te₃.", "With spin–orbit coupling a gap in r²SCAN is usually too narrow, so it needn't be nearer the real one than the gap without."], "structure": {"cell": {"a": 3.925, "c": 19.831}, "sites": [["Pb", "3a", 0, 0, 0], ["Mg", "3b", 0, 0, 0.5], ["S", "6c", 0, 0, 0.2374]], "relaxed_in": "r²SCAN", "starting_structure": "a calculated one from the Alexandria database"}, "values": {"electron_mass_mₑ": 0.34, "electron_masses_by_direction_mₑ": {"in the ab plane": 0.49, "along c": 0.22}, "electron_density_of_states_mass_mₑ": 0.94, "effective_density_of_conduction_states_at_300_K_per_cm3": 2.3e+19, "conduction_bottom_at": "zone-boundary point k = (0, 0.5, 1)", "distance_to_the_next_conduction_band_eV": 1.75, "hole_mass_mₑ": 0.37, "hole_masses_by_direction_mₑ": {"in the ab plane": 0.54, "along c": 0.23}, "hole_density_of_states_mass_mₑ": 0.39, "effective_density_of_valence_states_at_300_K_per_cm3": 6.2e+18, "valence_top_at": "zone-boundary point k = (0, 0, 1.5)", "distance_to_the_next_valence_band_eV": 1.56}, "ground_state": {"method": "r²SCAN", "program": "dft", "energy_above_hull_meV_per_atom": 67, "magnetic_order": "none"}, "run_times": {"this_property": ["r²SCAN single point with band energies, 5 runs (4 atoms, 108 k-points): from 5 s (bands at 88 k-points) to 12 s (bands at 263 k-points) on 4 vCPUs (Intel Xeon), summing to 41 s.", "BoltzTraP2, band interpolation and Boltzmann transport (4 atoms, 2 bands, 521 irreducible k-points): 7 s on 4 vCPUs (AMD EPYC).", "Together these used 3.2 vCPU-minutes."]}}